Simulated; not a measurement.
{"formula": "Cs2WI6", "space_group": "Fm-3m", "property": "refractive index and optical absorption", "method": {"name": "r²SCAN+U+rVV10 by independent particles, moved to HSE06's gap, without excitons, local fields, phonons or spin–orbit coupling", "program": "dft", "known_error": "We have no test on magnets, and in our tests on 54 other crystals with direct gaps over 1.2 eV, it missed the refractive index measured below the gap by 3% on average."}, "notes": ["Spin–orbit coupling, which is left out, may change the gap and this spectrum.", "The onsets share the error of HSE06's gap. In our one test on a magnet of a 4d or 5d metal HSE06's gap was about 2 eV wider than the measured one, and in 44 magnetic insulators of 3d metals it missed by 0.7 eV on average.", "The remaining notes are on the crystal's structure and ground state.", "The magnetic orders were compared without spin–orbit coupling, which is strong on W, and can change which is lowest.", "r²SCAN+U+rVV10 can choose the wrong magnetic order, or give one to a crystal that really has none."], "caution": "Some of these results are doubtful; see the notes after them.", "structure": {"cell": {"a": 11.469}, "sites": [["Cs", "8c", 0.25, 0.25, 0.25], ["W", "4a", 0, 0, 0], ["I", "24e", 0.2424, 0, 0]], "relaxed_in": "r²SCAN+U+rVV10 (U = 3 eV on W)", "starting_structure": "a calculated one, made by putting other elements into a structure from the Materials Project or the Crystallography Open Database and relaxing it with the learned potential PET-OMat"}, "values": {"refractive_index_at_long_wavelengths": 2.24, "electronic_permittivity": 5.0, "refractive_index_at_589_nm": 2.21, "abbe_number": null, "onset_of_direct_absorption_at_1_per_μm_eV": 1.46, "onset_above_band_gap_eV": 0.47, "onset_of_direct_absorption_at_10_per_μm_eV": 1.69, "direct_absorption_at_589_nm_per_μm": 3.9, "efficiency_of_an_ideal_solar_cell_0.5_μm_thick_by_direct_absorption_percent": 20.0}, "ground_state": {"method": "r²SCAN+U+rVV10", "program": "dft", "energy_above_hull_meV_per_atom": 6, "magnetic_order": "antiferromagnetic", "kind_of_order_is_decided_in_this_method": false}, "notes_on_the_results": {"notes": ["Every transition is moved up by 0.21 eV, which makes the least direct gap 1.16 eV, as in HSE06. The band gap in HSE06 is 0.99 eV, and without phonons nothing is absorbed between the two.", "The transition across r²SCAN+U+rVV10's least direct gap is forbidden or nearly so: its Kane energy 2|p|²/m is under 0.01 eV. The first transition at that point whose mean Kane energy is 1 eV or more lies 2.38 eV higher.", "The polarisations' onsets lie close together: their spread, from where one reaches 1 per μm to where all do, is 0.03 eV.", "Up to 8 eV, the mean ε₂, smoothed by 0.1 eV, has peaks of 2.3 at 1.7 eV, 1.2 at 2.9 eV, 3.9 at 3.8 eV and 6.7 at 6.9 eV.", "Light of 589 nm lies above the direct gap, so the index there is the real part of a complex one, which we haven't tested and which can change fast with the wavelength. The mean index rises by 0.1556 from 656 to 486 nm, for an Abbe number of 7.8, which doesn't count, since the crystal absorbs at or near those wavelengths.", "Sunlight (AM1.5G) offers 48.8 mA/cm² above the band gap of 0.99 eV, of which a film 500 nm thick on a mirror, with no reflection at its front, absorbs 31.5 by direct transitions. With only the radiative loss of a perfect absorber with that gap, a film's efficiency would be 20.0%.", "In a magnet one shift for all transitions is crude, and those within an ion's own shell, which colour many such crystals, are missing. Its magnetic order, with its orbitals, has less symmetry than the given structure, and so adds to any difference between polarisations. Domains, or warmth, would average that part out. If p, d or f levels of W and I form a band edge, spin–orbit coupling mixes them, which can brighten a weak or forbidden transition, though not one that parity forbids.", "The order of its spins splits polarisations that the given structure makes alike, so the spread of the onsets is unsure, and the birefringence may owe something to that order.", "The remaining notes are on the crystal's structure and ground state.", "The magnetic order is undecided, since the lowest states are too close to rank with confidence. The spins lie 8.1 Å or more apart and hardly couple, so they would be paramagnetic at all but the lowest temperatures.", "The gap depends on the order: in r²SCAN+U+rVV10 and on the same k-points, another state, with a net moment of 2.0 μB per formula unit, has a gap that is 0.13 eV narrower.", "The ground state's band edges weren't searched for again with spin–orbit coupling, so its gap with that may be too wide.", "The gap in r²SCAN+U+rVV10 may be too narrow, but a U on Mo or W can also open a gap in a crystal that is really a metal."]}, "run_times": {"this_property": ["HSE06 single point with band energies, 2 runs (18 atoms, 15 k-points, bands at 6 k-points, spin-polarised): 61 s to 1.8 min each on 32 vCPUs (Intel Xeon).", "PBEsol+U single point, 2 runs (18 atoms, 3 k-points, spin-polarised): 11 to 16 s each on 4 vCPUs (Intel Xeon).", "PBEsol+U search for the lowest filling of the orbitals (18 atoms, 3 k-points, spin-polarised, light settings): 2.5 min on 4 vCPUs (Intel Xeon).", "r²SCAN+U+rVV10 single point with independent-particle optics (18 atoms, 64 k-points, 269 bands, k·p interpolation between the k-points, spin-polarised): 2.9 min on 16 vCPUs (Intel Xeon).", "r²SCAN+U+rVV10 single point with independent-particle optics (18 atoms, 64 k-points, 1 k-point for the optics, 43 empty bands, spin-polarised): 1.8 min on 16 vCPUs (Intel Xeon).", "Together these used 2.9 vCPU-hours."]}}